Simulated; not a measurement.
{"formula": "ZrNi4Zn", "space_group": "F-43m", "property": "surface energy and work function", "of": {"face": "(1 1 1)", "terminations": ["half a plane of Zn, with Ni at 0.47 Å beneath it as cut", "half a plane of Zn, with 3 Ni at 1.45 Å beneath it as cut"]}, "method": {"name": "r²SCAN on a slab", "program": "dft", "known_error": "In our r²SCAN tests, work functions were 0.2 eV too low on average and up to 0.7 (37 faces of 16 crystals), and five elements' mean surface energies within 21% of measurement; compounds' are untested."}, "notes": ["The slab has no spin, so any moment that Ni would take up at the face is left out.", "The surface stress is rough: in our test on one face of a metal, it went from 0.8 to 1.9 N/m with the mesh and the thickness.", "The cut leaves half of one plane on each side, and a face that ends in a whole plane can have very different values.", "The cut breaks 30.8 Ni–Zn (2.78 Å), 15.4 Ni–Ni (2.35 Å), 15.4 Zr–Ni (2.78 Å) and 10.3 Zr–Zn (2.91 Å) bonds per nm², for the two new faces together.", "The slab's two sides differ, so its energy and stress are their means, and any pair of numbers is in the order of the terminations.", "The slab is bare and stoichiometric. A learned potential (PET-OMat) chose its cut and starting positions, from which r²SCAN relaxed it, with its middle held. A reconstruction may have been missed, and no other thickness was tried."], "structure": {"cell": {"a": 6.711}, "sites": [["Zr", "4a", 0, 0, 0], ["Ni", "16e", 0.6241, 0.6241, 0.6241], ["Zn", "4c", 0.25, 0.25, 0.25]], "relaxed_in": "r²SCAN", "starting_structure": "a calculated one from the Materials Project", "slab": {"atoms": 48, "thickness_A": 15.5, "surface_cell": {"a": 4.75, "b": 8.22, "gamma": 90.0}}}, "values": {"mean_surface_energy_J_per_m2": 2.22, "work_function_eV": [4.37, 4.43], "mean_tensile_surface_stress_averaged_over_directions_N_per_m": 1.7, "outer_atoms_move_out_from_slab_middle_A": [{"Zn": -0.19}, {"Zn": -0.31}]}, "ground_state": {"method": "r²SCAN", "program": "dft", "energy_above_hull_meV_per_atom": 0, "magnetic_order": "none"}, "notes_on_the_results": {"notes": ["Another cut of this face gives 2.14 J/m², as the mean of its two sides."]}, "run_times": {"this_property": ["The learned potential PET-OMat, first guess at the structure, which DFT may not use (6 atoms): 10 s on 4 vCPUs (AMD EPYC).", "The learned potential PET-OMat, screening and relaxations of candidate slabs, 3 runs (at most 112 atoms): from 41 s (1 face) to 3.9 min (7 faces) on 16 vCPUs (AMD EPYC), summing to 6.1 min.", "r²SCAN relaxation in a fixed cell, 6 runs (cell with vacuum): from 22 s (24 atoms, 64 k-points, 5 steps) to 1.9 min (48 atoms, 40 k-points, 4 steps) on 16 vCPUs (AMD EPYC), summing to 6.0 min.", "r²SCAN single point, 8 runs: from 23 s (24 atoms, 144 k-points, cell with vacuum) to 2.1 min (60 atoms, 81 k-points, cell with vacuum) on 16 vCPUs (AMD EPYC), summing to 9.3 min.", "r²SCAN single point, 3 runs (6 atoms): from 60 s (2,448 k-points) to 2.4 min (3,024 k-points) on 4 vCPUs (AMD EPYC), summing to 4.7 min.", "Together these used 6.0 vCPU-hours.", "These runs were for 6 cuts of its faces together."]}}